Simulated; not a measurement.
{"formula": "Pd4Au4In", "space_group": "I4/mmm", "property": "Mössbauer parameters", "of": {"nucleus": "197Au"}, "method": {"name": "r²SCAN", "program": "dft", "known_error": "Those of linear gold(I) were 11 to 38% too small, and those of square-planar gold(III) up to 1.9 mm/s off, most of all where the measured one is near zero."}, "notes": ["Spin–orbit coupling is left out, which can move the gradients at and beside Au and In. In our tests it moved some heavy elements' by next to nothing, and Bi's in Bi₂Se₃ by over half."], "structure": {"cell": {"a": 8.713, "c": 3.917}, "sites": [["Pd", "8h", 0.3351, 0.3351, 0], ["Au", "8i", 0.3312, 0, 0], ["In", "2a", 0, 0, 0]], "relaxed_in": "r²SCAN", "starting_structure": "a calculated one from the Alexandria database"}, "values": {"sites": {"Au": {"isomer_shift_mm_per_s": null, "quadrupole_splitting_mm_per_s": 0.63, "Vzz_1e21_V_per_m2": 5.97, "asymmetry": 0.04, "Vzz_axis": "at right angles to c (along its bonds to Au and In)"}}}, "ground_state": {"method": "r²SCAN", "program": "dft", "energy_above_hull_meV_per_atom": 19, "magnetic_order": "none"}, "notes_on_the_results": {"notes": ["The parameters are for atoms at rest. Velocities are for the γ ray of 77.3 keV. The splitting has the sign of eQVzz, for the ground level's tabulated quadrupole moment Q of +547 mb (Stone, IAEA, INDC(NDS)-0833, 2021).", "At Au the isomer shift comes out as +0.43 mm/s.", "By Löwdin's projections in the DFT code, Au's d orbitals hold 9.73 electrons, and dxy + dx²−y² − (dxz + dyz)/2 − dz² is +0.02, with z along the axis of Vzz. These counts move charge from anions to cations, so they compare only between sites with like neighbours, and to about 0.03 electron. A positive imbalance makes Vzz more positive, but uneven p orbitals, which aren't counted, often outweigh it.", "The isomer shift is against a source in Pt, from the density at the nucleus by a straight line that is fitted to the measured shifts of 12 sites. It misses those by nearly a fifth of their range, so the shift isn't given as a value."]}, "run_times": {"this_property": ["r²SCAN single point with electric field gradients (9 atoms, 3,000 k-points): 1.8 min on 4 vCPUs (Intel Xeon).", "r²SCAN single point with electric field gradients on a coarser k-mesh as a check (9 atoms, 1,296 k-points): 27 s on 4 vCPUs (Intel Xeon).", "r²SCAN single point (9 atoms, 648 k-points): 26 s on 4 vCPUs (AMD EPYC).", "Together these used 11 vCPU-minutes."]}}